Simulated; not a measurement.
{"material": "amorphous Zr₄₈Al₃₂Hf₂₀ oxide", "family": "amorphous high-κ oxides", "design": {"base": "Zr", "second": "Hf", "second_percent": 20, "third": "Al", "third_percent": 32, "fourth": null, "fourth_percent": 0, "nitrogen": 0}, "nominal_atomic_percent": {"Al": 11.27, "Hf": 7.04, "O": 64.79, "Zr": 16.9}, "method": "One cell of this glass, which learned potentials quenched from the melt and DFT then relaxed. One cell's values scatter about the glass's. Springs kept the hot anions from pairing. So fast a quench leaves more disorder than a real glass has, and the composition may really crystallise or unmix. VASP then calculated the cells in r²SCAN+rVV10 at one k-point, without spin. A cell counts as relaxed if no force is over 0.15 eV/Å. A learned potential proposes how the ions follow a strain or a field, and directions in which it slides are pinned. That can leave one cell's modulus a fifth too high. The moduli are Voigt's averages, an upper bound. Neighbours are counted within 1.32 times the cation's usual distance to its three nearest anions, and their means are over the cations. The mean bond length averages each kind of bond's median. The formation energy is from the elements' crystals and molecules, whose runs had their own cutoff and k-meshes, with no correction. The electrons' responses are plain r²SCAN's. The spectrum is of independent electrons on a finer mesh, with the empty bands raised by HSE06's shift. Tauc's line is fitted where α is 30,000 to 200,000 per cm, and no gap is given where it ends well below the cells' lowest transitions. The index is at 633 nm, from ε∞ in a finite field, with that spectrum's dispersion.", "check_against_measurements": {"summary": "Against measurements on dense films and bulk glasses of oxides and oxynitrides, this method's mean error, and its root-mean-square error in a change, were: density 1% low and 5% (45 cases); Young's modulus 18% low and 21% (29 cases); index 1% high and 3% (34 cases); dielectric constant κ 3% low and 37% (76 cases); Tauc gap 13% low and 23% (31 cases, and 1 with no value). Over amorphous materials of all sorts, they were 1% high and 2% for 50 bond lengths, and 1% high and 13% for 53 coordination numbers. No formation energy or thermal conductivity was compared.", "properties": {"density": {"bar": "met", "least_change_taken_as_resolved": "12%"}, "Young's modulus": {"bar": "missed, with an error in a change of 21% (23% among films), against a bar of 11% and 64% for predicting no change", "least_change_taken_as_resolved": "26%"}, "refractive index": {"bar": "missed, with an error in a change of 4.1% among films, against a bar of 3.5% and 19% for predicting no change", "least_change_taken_as_resolved": "7%"}, "dielectric constant κ": {"bar": "missed, with an error in a change of 37% (45% among films), against a bar of 15% and 90% for predicting no change", "least_change_taken_as_resolved": "57%"}, "Tauc gap": {"bar": "missed, with an error in a change of 23%, against a bar of 9% and 39% for predicting no change", "least_change_taken_as_resolved": "26%"}, "mean bond length": {"bar": "missed, with an error in a change of 2.7% among films, against a bar of 2% and 22% for predicting no change", "least_change_taken_as_resolved": "4%"}, "mean coordination number": {"bar": "missed, with an error in a change of 13% (15% among films), against a bar of 10% and 69% for predicting no change", "least_change_taken_as_resolved": "17%"}}}, "known_limit": "In the comparison with measurements, five of nine films with much La or Zr had a calculated κ of 1.6 to 1.8 times the measured one, though two of LaLuO₃ had a third too little. So a rise in κ that comes from adding either may not be real.", "atoms_in_the_cell": {"Al": 10, "Hf": 7, "O": 63, "Zr": 17}, "density_g_per_cm3": 5.865, "youngs_modulus_gpa": 136.68, "mean_coordination": 5.941, "mean_bond_length_angstrom": 2.046, "formation_energy_ev_per_atom": -3.551, "bulk_modulus_gpa": 117.362, "shear_modulus_gpa": 52.332, "failures": [], "structure_from_the_learned_potential": {"cubic_cell_side_angstrom": 10.507, "positions_angstrom": {"Al": [[8.735, 6.05, 1.683], [2.772, 10.49, 10.322], [8.044, 8.82, 10.336], [4.012, 1.75, 2.189], [8.962, 6.393, 9.042], [4.242, 8.02, 3.975], [0.624, 4.834, 3.31], [0.945, 5.378, 0.767], [8.085, 1.765, 7.222], [1.803, 2.881, 0.364]], "Hf": [[4.258, 4.659, 10.491], [1.116, 7.873, 4.742], [3.059, 10.488, 5.783], [3.715, 7.73, 0.841], [0.285, 9.138, 7.524], [3.499, 5.117, 5.029], [5.614, 0.181, 10.061]], "O": [[5.624, 8.923, 4.773], [4.104, 0.343, 1.094], [2.144, 4.518, 9.958], [1.459, 1.146, 0.786], [1.276, 9.951, 9.31], [4.638, 3.841, 3.671], [0.929, 3.847, 1.624], [4.107, 6.52, 9.64], [2.78, 1.407, 3.434], [7.488, 8.093, 6.598], [0.283, 9.095, 3.42], [6.083, 4.436, 0.766], [9.878, 5.869, 7.526], [5.274, 6.374, 4.292], [2.743, 1.739, 6.862], [3.801, 1.118, 9.231], [7.573, 6.337, 2.97], [1.921, 6.835, 0.831], [5.246, 6.634, 7.129], [10.431, 5.878, 9.95], [10.439, 6.101, 2.144], [2.86, 9.377, 4.081], [4.65, 3.844, 6.209], [7.655, 5.139, 8.873], [9.805, 3.879, 3.934], [2.062, 4.32, 4.126], [4.847, 8.442, 2.37], [9.963, 8.584, 5.815], [0.206, 6.072, 4.772], [5.169, 3.839, 8.81], [0.949, 3.983, 6.809], [2.059, 8.63, 6.482], [6.359, 1.84, 0.271], [0.908, 2.396, 9.223], [8.998, 1.944, 0.835], [7.15, 3.494, 3.507], [0.907, 0.303, 5.881], [9.485, 8.167, 8.841], [4.946, 0.999, 5.838], [7.672, 5.438, 5.823], [7.913, 0.313, 6.155], [2.076, 9.215, 1.106], [6.817, 2.912, 6.635], [2.86, 6.922, 4.241], [3.946, 9.045, 9.768], [8.343, 7.103, 0.283], [8.565, 2.274, 8.867], [9.887, 0.426, 7.952], [6.863, 9.24, 9.04], [9.429, 2.587, 6.293], [8.546, 4.326, 1.337], [6.884, 9.656, 0.996], [4.308, 9.403, 7.099], [9.596, 9.643, 0.376], [10.357, 1.12, 3.315], [4.291, 5.888, 1.651], [1.53, 7.512, 8.665], [3.507, 3.006, 1.004], [5.409, 1.25, 3.165], [6.214, 0.945, 8.18], [7.988, 8.894, 3.78], [7.859, 0.92, 3.558], [2.74, 5.946, 6.93]], "Zr": [[10.075, 0.968, 9.958], [0.597, 8.199, 10.439], [5.816, 2.57, 4.747], [6.278, 4.965, 7.346], [9.602, 4.649, 5.862], [3.63, 7.637, 7.919], [7.597, 3.307, 10.33], [1.533, 0.108, 2.679], [0.732, 1.988, 7.163], [4.625, 2.15, 7.673], [6.396, 9.672, 6.957], [1.258, 5.402, 8.211], [5.969, 5.068, 2.684], [8.875, 2.554, 2.754], [7.115, 7.303, 4.861], [6.407, 9.98, 2.909], [9.331, 10.263, 4.554]]}}, "structure_relaxed_by_dft": {"cubic_cell_side_angstrom": 10.491, "positions_angstrom": {"Al": [[8.721, 6.043, 1.678], [2.766, 10.482, 10.306], [8.026, 8.803, 10.317], [4.014, 1.761, 2.215], [8.936, 6.385, 9.025], [4.239, 7.99, 3.968], [0.626, 4.825, 3.305], [0.943, 5.369, 0.76], [8.055, 1.758, 7.212], [1.805, 2.877, 0.359]], "Hf": [[4.249, 4.659, 10.479], [1.12, 7.861, 4.729], [3.058, 0.011, 5.725], [3.716, 7.716, 0.84], [0.286, 9.098, 7.52], [3.488, 5.099, 5.018], [5.6, 0.18, 10.055]], "O": [[5.619, 8.904, 4.767], [4.085, 0.356, 1.109], [2.142, 4.518, 9.946], [1.464, 1.144, 0.787], [1.27, 9.933, 9.305], [4.624, 3.817, 3.657], [0.923, 3.841, 1.623], [4.099, 6.518, 9.629], [2.809, 1.358, 3.498], [7.474, 8.062, 6.604], [0.289, 9.087, 3.403], [6.08, 4.439, 0.761], [9.86, 5.88, 7.509], [5.264, 6.358, 4.293], [2.731, 1.724, 6.863], [3.79, 1.125, 9.229], [7.564, 6.328, 2.965], [1.921, 6.822, 0.829], [5.217, 6.637, 7.11], [10.409, 5.87, 9.929], [10.424, 6.096, 2.14], [2.853, 9.324, 4.065], [4.642, 3.846, 6.204], [7.642, 5.125, 8.85], [9.789, 3.875, 3.93], [2.049, 4.287, 4.128], [4.85, 8.432, 2.368], [9.954, 8.569, 5.803], [0.2, 6.062, 4.76], [5.146, 3.839, 8.799], [0.933, 3.976, 6.796], [2.052, 8.629, 6.464], [6.351, 1.842, 0.282], [0.912, 2.398, 9.207], [9.001, 1.949, 0.827], [7.149, 3.5, 3.508], [0.898, 0.32, 5.801], [9.458, 8.16, 8.84], [4.938, 1.001, 5.821], [7.645, 5.422, 5.807], [7.901, 0.303, 6.161], [2.085, 9.196, 1.103], [6.789, 2.907, 6.647], [2.854, 6.891, 4.217], [3.946, 9.047, 9.754], [8.31, 7.083, 0.278], [8.554, 2.237, 8.852], [9.907, 0.418, 7.924], [6.842, 9.223, 9.031], [9.389, 2.574, 6.268], [8.545, 4.322, 1.329], [6.875, 9.641, 0.996], [4.291, 9.403, 7.071], [9.576, 9.625, 0.384], [10.35, 1.124, 3.291], [4.285, 5.882, 1.654], [1.517, 7.505, 8.647], [3.5, 3.007, 1.024], [5.422, 1.253, 3.156], [6.202, 0.938, 8.17], [7.986, 8.887, 3.78], [7.853, 0.931, 3.583], [2.714, 5.947, 6.897]], "Zr": [[10.068, 0.968, 9.935], [0.596, 8.188, 10.434], [5.826, 2.565, 4.74], [6.256, 4.963, 7.328], [9.58, 4.642, 5.846], [3.615, 7.646, 7.901], [7.589, 3.303, 10.311], [1.543, 0.101, 2.677], [0.721, 1.978, 7.124], [4.614, 2.147, 7.663], [6.38, 9.648, 6.948], [1.247, 5.393, 8.192], [5.962, 5.056, 2.68], [8.87, 2.548, 2.747], [7.117, 7.29, 4.855], [6.402, 9.955, 2.918], [9.338, 10.264, 4.554]]}}, "run_times": ["melt and quench on the learned potential PET-MAD-S 1.6 (with VASP's single points, to correct its pressure), 6 runs (97 to 102 atoms): 3,259 to 6,197 s each on 4 vCPUs (AMD EPYC, Intel Xeon).", "r²SCAN+rVV10 relaxation in VASP, 6 runs (97 to 102 atoms): 279 to 455 s each on 16 vCPUs (AMD EPYC).", "r²SCAN response to a field in VASP, 4 runs (97 to 102 atoms): 708 to 1,761 s each on 16 vCPUs (AMD EPYC, Intel Xeon).", "r²SCAN+rVV10 force constants in VASP, 4 runs (97 to 102 atoms): 437 to 647 s each on 16 vCPUs (AMD EPYC, Intel Xeon).", "r²SCAN+rVV10 elastic constants in VASP, 6 runs (97 to 102 atoms): 722 to 1,488 s each on 16 vCPUs (AMD EPYC, Intel Xeon).", "HSE06 levels in VASP, 4 runs (97 to 102 atoms): 167 to 278 s each on 16 vCPUs (AMD EPYC, Intel Xeon).", "r²SCAN optical spectrum in VASP, 4 runs (97 to 102 atoms): 514 to 1,054 s each on 16 vCPUs (AMD EPYC, Intel Xeon)."]}